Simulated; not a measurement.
{"formula": "Sc4TiRu5", "space_group": "P4/mmm", "property": "orbital make-up of the electronic states", "method": {"name": "r²SCAN, with Löwdin's projections of the states", "program": "our DFT code", "known_error": "In our tests on 61 crystals, our DFT code and VASP agreed within 0.05 eV on a centre and 1 point on a share nine times in ten, but another choice of orbitals often changes a share by 10 to 60% of itself, and typically moves a centre by 0.1 eV, or by 0.3 for an early metal's d and 0.7 for a metal's p."}, "notes": ["Our DFT code projects the states on free atoms' orbitals, made orthogonal by Löwdin's method, and our own script averages over energy, so counts and shares are approximate.", "A shell's centre is the mean energy of the middle 80% of its filled states, over all its element's atoms, and its marks are the means around their 10% and 90% points. Its count includes its share of the bonds, so a formally empty shell has one too.", "Energies are from the Fermi level, and states are counted down to −12 eV, or −17 for Sc 3d and Ti 3d. A shell may have gaps between its marks, so its centre is a mean and needn't be a level. Weight in a distant band can pull a mark far out, and the centre too.", "Densities of states are of both spins, and are converged to about 5%, except beside narrow peaks and in dips. Those at the Fermi level are averaged over about 0.1 eV, so beside a steep edge they take in its tail.", "The rest of the states lies in shells that aren't named, such as most elements' outer s, or in no orbital, as between the atoms. Most metals' empty p shells aren't projected on, so their neighbours' counts and shares take in part of that weight.", "The d shell of Sc is wide enough to take in part of the neighbours' states, so its weight in the filled states and at the Fermi level can be too high."], "values": {"filled_shells": {"Sc 3d": {"electrons_per_atom": 1.8, "centre_eV": -1.83, "lower_mark_eV": -3.3, "upper_mark_eV": -0.4}, "Ti 3d": {"electrons_per_atom": 2.7, "centre_eV": -2.09, "lower_mark_eV": -3.6, "upper_mark_eV": -0.5}, "Ru 4d": {"electrons_per_atom": 7.5, "centre_eV": -1.82, "lower_mark_eV": -3.2, "upper_mark_eV": -0.5}}, "states_at_the_fermi_level_per_eV_per_atom": 0.63, "mean_states_per_eV_per_atom_in_ranges_from_the_fermi_level": {"−1.5 to 0 eV": 1.41, "−0.3 to 0 eV": 1.0, "0 to 0.3 eV": 0.52, "0 to 1.5 eV": 0.31}, "shares_at_the_fermi_level_percent": {"Ru 4d": 45, "Sc 3d": 25, "Ti 3d": 7, "the rest": 23}, "states_at_the_fermi_level_per_eV_per_atom_of_its_element": {"Sc 3d": 0.39, "Ti 3d": 0.45, "Ru 4d": 0.57}}, "structure": {"cell": {"a": 3.159, "c": 15.903}, "sites": [["Sc", "2g", 0, 0, 0.1976], ["Sc", "2g", 0, 0, 0.3991], ["Ti", "1a", 0, 0, 0], ["Ru", "1d", 0.5, 0.5, 0.5], ["Ru", "2h", 0.5, 0.5, 0.0921], ["Ru", "2h", 0.5, 0.5, 0.2971]], "relaxed_in": "r²SCAN", "starting_structure": "a calculated one from the Alexandria database"}, "ground_state": {"method": "r²SCAN", "program": "our DFT code", "energy_above_hull_meV_per_atom": 5, "magnetic_order": "none"}, "notes_on_the_results": {"notes": ["Within 1.5 eV of the Fermi level the density of states, per eV and atom and averaged over about 0.1 eV, is highest (1.80) at −0.85 eV. Within 1.5 eV of the Fermi level it is lowest (0.19) at +1.25 eV."]}, "run_times": {"this_property": ["Our DFT code, r²SCAN single point with density of states (10 atoms, 363 k-points, 2,205-point k-mesh for the density of states): 17 s on 16 vCPUs (AMD EPYC)."]}}